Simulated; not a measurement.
{"formula": "Ni4Pt5", "space_group": "C2/m", "property": "orbital make-up of the electronic states", "method": {"name": "r²SCAN, with Löwdin's projections of the states", "program": "our DFT code", "known_error": "In our tests on 61 crystals, our DFT code and VASP agreed within 0.05 eV on a centre and 1 point on a share nine times in ten, but another choice of orbitals often changes a share by 10 to 60% of itself, and typically moves a centre by 0.1 eV, or by 0.3 for an early metal's d and 0.7 for a metal's p."}, "notes": ["Our DFT code projects the states on free atoms' orbitals, made orthogonal by Löwdin's method, and our own script averages over energy, so counts and shares are approximate.", "A shell's centre is the mean energy of the middle 80% of its filled states, over all its element's atoms, and its marks are the means around their 10% and 90% points. Its count includes its share of the bonds, so a formally empty shell has one too.", "Energies are from the Fermi level, and states are counted down to −12 eV. A shell may have gaps between its marks, so its centre is a mean and needn't be a level. Weight in a distant band can pull a mark far out, and the centre too.", "Densities of states are of both spins, and are converged to about 5%, except beside narrow peaks and in dips. Those at the Fermi level are averaged over about 0.1 eV, so beside a steep edge they take in its tail.", "The rest of the states lies in shells that aren't named, such as most elements' outer s, or in no orbital, as between the atoms. Most metals' empty p shells aren't projected on, so their neighbours' counts and shares take in part of that weight.", "These states are calculated without spin–orbit coupling, which would split Pt 5d.", "The remaining notes are on the crystal's structure and ground state.", "r²SCAN can give a metal moments that are too large, or that the real one lacks, and can choose the wrong order."], "values": {"filled_shells": {"Ni 3d": {"electrons_per_atom": 8.7, "centre_eV": -2.11, "lower_mark_eV": -4.3, "upper_mark_eV": -0.6}, "Pt 5d": {"electrons_per_atom": 9.0, "centre_eV": -3.72, "lower_mark_eV": -6.1, "upper_mark_eV": -0.9}}, "states_at_the_fermi_level_per_eV_per_atom": 1.07, "mean_states_per_eV_per_atom_in_ranges_from_the_fermi_level": {"−1.5 to 0 eV": 1.53, "−0.3 to 0 eV": 1.06, "0 to 0.3 eV": 1.1, "0 to 1.5 eV": 0.63}, "shares_at_the_fermi_level_percent": {"Ni 3d": 58, "Pt 5d": 35, "the rest": 7}, "states_at_the_fermi_level_per_eV_per_atom_of_its_element": {"Ni 3d": 1.4, "Pt 5d": 0.67}}, "structure": {"cell": {"a": 8.441, "b": 3.76, "c": 8.034, "beta": 108.33}, "sites": [["Ni", "4i", 0.3346, 0, 0.1117], ["Ni", "4i", 0.3363, 0, 0.4435], ["Pt", "2a", 0, 0, 0], ["Pt", "4i", 0.0083, 0, 0.3397], ["Pt", "4i", 0.3227, 0, 0.7762]], "relaxed_in": "r²SCAN", "starting_structure": "a calculated one from the Alexandria database"}, "ground_state": {"method": "r²SCAN", "program": "our DFT code", "energy_above_hull_meV_per_atom": 39, "magnetic_order": "ferromagnetic"}, "notes_on_the_results": {"notes": ["Within 1.5 eV of the Fermi level the density of states, per eV and atom and averaged over about 0.1 eV, is highest (2.03) at −1.30 eV. Within 1.5 eV of the Fermi level it is lowest (0.28) at +1.20 eV."]}, "run_times": {"this_property": ["Our DFT code, r²SCAN single point with density of states (9 atoms, 500 k-points, 3,249-point k-mesh for the density of states, spin-polarised): 1.9 min on 16 vCPUs (AMD EPYC)."]}}